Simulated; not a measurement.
{"formula": "ZnMn2O6", "space_group": "P-31m", "property": "magnetic moments under pressure", "method": {"name": "r²SCAN+U (U = 1.7 eV on Mn), from cells of slightly less and more volume with the shape and atoms relaxed, at 0 K", "program": "dft", "known_error": "In our tests of r²SCAN on three strongly magnetic metals, the net moment's fall with pressure was within 12% of the measured one in two of them, but three times too small in YFe₂, and in 29 crystals whose d ln m/d ln V was 1 or more, another meta-GGA found no magnetic order in half, and typically differed by a factor of two in the rest."}, "notes": ["The remaining notes are on the crystal's structure and ground state.", "r²SCAN+U can choose the wrong magnetic order, or give one to a crystal that really has none."], "caution": "The crystal's structure or ground state is in some doubt; see the notes after the results.", "values": {"log_moment_slope_with_log_volume": 0.68, "hydrostatic_bulk_modulus_GPa": 156}, "structure": {"cell": {"a": 4.905, "c": 4.216}, "sites": [["Zn", "1a", 0, 0, 0], ["Mn", "2d", "1/3", "2/3", 0.5], ["O", "6k", 0.3574, 0, 0.2599]], "relaxed_in": "r²SCAN+U (U = 1.7 eV on Mn)", "starting_structure": "a calculated one from the Open Quantum Materials Database"}, "ground_state": {"method": "r²SCAN+U", "program": "dft", "energy_above_hull_meV_per_atom": 182, "magnetic_order": "ferromagnetic"}, "notes_on_the_results": {"notes": ["With 2% less and more volume (steps of 0.02 in ln V), and the shape and atoms relaxed, in the same magnetic order, the pressure changes by +3.27 and −2.97 GPa, which is a bulk modulus of 156 GPa. Each 1% of volume changes a by 0.22% and c by 0.55%.", "The integral of the spin density's size, which is 0.89 μB per atom, changes by −1.37% when squeezed and by +1.37% when stretched, so d ln m/d ln V is 0.68. The net moment doesn't change.", "The remaining notes are on the crystal's structure and ground state.", "The crystal comes out as a metal with its U, which suits insulators: a U favours moments, and an order of charges or orbitals that would open a gap can be missed."]}, "run_times": {"this_property": ["r²SCAN+U relaxation in a fixed cell, 5 runs (9 atoms, 1,200 k-points, spin-polarised): from 12 s (1 step) to 21 s (3 steps) on 16 vCPUs (AMD EPYC), summing to 81 s."]}}